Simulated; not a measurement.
{"formula": "Ba4IrIn", "space_group": "C2/c", "property": "plasma frequency and Fermi velocity", "method": {"name": "r²SCAN", "program": "The DFT code and BoltzTraP2 26.3.1", "known_error": "In our tests on 28 metals, its plasma frequencies missed the measured ones by 13% in the median and were mostly too high, most of all in the magnets Fe and FeSn, at 1.7 and 2.6 times the measured."}, "notes": ["BoltzTraP2 interpolated the bands from 982 irreducible k-points. The sums over the Fermi surface are at 300 K, without spin–orbit coupling. The plasma frequency is Drude's, unscreened. All electrons are taken to have one mean free path λ, which isn't calculated. Correlations that make electrons heavier are left out.", "These are the figures of the magnetic order that is given, and can change much with that order."], "caution": "The crystal's structure or ground state is in some doubt; see the notes after the results.", "structure": {"cell": {"a": 9.926, "b": 14.903, "c": 6.835, "beta": 109.54}, "sites": [["Ba", "8f", 0.1093, 0.1604, 0.0521], ["Ba", "8f", 0.2117, 0.4261, 0.3688], ["Ir", "4e", 0, 0.9997, 0.25], ["In", "4e", 0, 0.6316, 0.25]], "relaxed_in": "r²SCAN", "starting_structure": "a calculated one from the Alexandria database"}, "values": {"plasma_frequency_eV": 1.82, "rms_fermi_velocity_1e5_m_per_s": 3.27, "resistivity_times_mean_free_path_1e-16_ohm_m2": 54.6, "lowest_plasma_frequency_eV": 1.33, "highest_plasma_frequency_eV": 2.46, "resistivity_times_mean_free_path_along_best_axis_1e-16_ohm_m2": 35.9, "resistivity_times_mean_free_path_along_worst_axis_1e-16_ohm_m2": 74.5, "spin_polarisation_of_current_percent": 18}, "ground_state": {"method": "r²SCAN", "program": "dft", "energy_above_hull_meV_per_atom": 42, "magnetic_order": "ferromagnetic", "kind_of_order_is_decided_in_this_method": false}, "notes_on_the_results": {"notes": ["The plasma frequency is 2.46 eV at 4° from c, 1.43 along b and 1.33 at 4° from the normal to the bc plane, with a root mean square of 1.82.", "The resistivity times λ is 35.9 × 10⁻¹⁶ Ω m² at 6° from c, 72.8 along b and 74.5 at 6° from the normal to the bc plane, with a harmonic mean of 54.6.", "The mean plasma frequency is 1.40 eV for the majority spin and 1.16 eV for the minority spin, which add in squares. In these sums the two spins have 0.32 and 0.15 states per eV and atom, with root-mean-square velocities of 3.02 and 3.76 × 10⁵ m/s. With one relaxation time, the current's spin polarisation is 18%, in favour of the majority spin.", "The remaining notes are on the crystal's structure and ground state.", "The magnetic order is undecided, since no order with opposed spins was tried. DFT often gives a metal weak moments that the real one lacks, so this one's may not be real."]}, "run_times": {"this_property": ["r²SCAN single point with band energies, 8 runs (12 atoms, 200 k-points, spin-polarised): from 64 s (bands at 53 k-points) to 2.3 min (bands at 491 k-points) on 16 vCPUs (AMD EPYC), summing to 14 min.", "BoltzTraP2, band interpolation and Boltzmann transport, 4 runs (12 atoms, 14 bands): from 4 s (53 irreducible k-points) to 11 s (982 irreducible k-points) on 4 vCPUs (AMD EPYC), summing to 23 s.", "Together these used 3.7 vCPU-hours."]}}